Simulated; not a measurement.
{"formula": "Li2BaGeTe4", "space_group": "I-42m", "property": "effective masses", "method": {"name": "r²SCAN+rVV10 without spin–orbit coupling or phonons, as the bare bands' conductivity masses, averaged over each edge's carriers at 300 K", "program": "The DFT code and BoltzTraP2 26.3.1"}, "notes": ["A carrier's mass is the harmonic mean over directions.", "The distance to the next band is the least at one k-point, among the states within 0.1 eV of the edge.", "Coordinates of k are in the reciprocal axes of the conventional cell."], "caution": "Some of these results are doubtful; see the notes after them.", "values": {"electron_mass_mₑ": 0.32, "electron_masses_by_direction_mₑ": {"in the ab plane": 0.34, "along c": 0.28}, "electron_density_of_states_mass_mₑ": 0.31, "effective_density_of_conduction_states_at_300_K_per_cm3": 4.4e+18, "conduction_bottom_at": "zone-boundary point k = (0, 0, 1)", "distance_to_the_next_conduction_band_eV": 2.75, "hole_mass_mₑ": 0.57, "hole_masses_by_direction_mₑ": {"in the ab plane": 0.46, "along c": 1.0}, "hole_density_of_states_mass_mₑ": 0.58, "effective_density_of_valence_states_at_300_K_per_cm3": 1.1e+19, "valence_top_at": "zone-boundary point k = (0, 0, 1)", "distance_to_the_next_valence_band_eV": 0.47}, "structure": {"cell": {"a": 7.581, "c": 8.82}, "sites": [["Li", "4d", 0, 0.5, 0.25], ["Ba", "2a", 0, 0, 0], ["Ge", "2b", 0, 0, 0.5], ["Te", "8i", 0.1981, 0.1981, 0.3332]], "relaxed_in": "r²SCAN+rVV10", "starting_structure": "a calculated one, made by putting other elements into a structure from the Materials Project or the Crystallography Open Database and relaxing it with the learned potential PET-OMat"}, "ground_state": {"method": "r²SCAN+rVV10", "program": "dft", "energy_above_hull_meV_per_atom": 0, "magnetic_order": "none"}, "notes_on_the_results": {"notes": ["The gap of these bands, 0.45 eV, is well under HSE06's with spin–orbit coupling, 0.88, so a light band's mass is probably too light.", "The remaining notes are on the crystal's structure and ground state.", "In r²SCAN+rVV10, a gap as narrow as this crystal's is often half the real one, or less."], "on_the_method": {"known_error": "These bands' gap is far from HSE06's, which our tests don't cover, and a light band's mass can then be off by a factor of two or more."}}, "run_times": {"this_property": ["r²SCAN+rVV10 single point with band energies, 4 runs (8 atoms, 5×5×5 k-mesh): from 10 s (bands at 27 k-points) to 30 s (bands at 61 k-points) on 4 vCPUs, summing to 75 s.", "r²SCAN+rVV10 single point with band energies, 2 runs (8 atoms, 5×5×5 k-mesh, bands at 320 k-points): 15 to 19 s each on 16 vCPUs (AMD EPYC).", "BoltzTraP2, band interpolation and Boltzmann transport (8 atoms, 2 bands, 168 irreducible k-points): 6 s on 4 vCPUs (AMD EPYC).", "Together these used 14 vCPU-minutes."]}}